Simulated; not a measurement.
{"property": "migration barrier of a dopant or an impurity", "host": "CoSi2", "host_structure": "fluorite-type", "guest": "C", "defect": "interstitial C", "definition": "The highest point of the lowest path that was found on which the guest can travel without end in at least one direction, counted from the defect's lowest form (a form is a relaxed local minimum). As for diffusion in equilibrium, the path needn't pass through that form, though a guest that starts there has to get out of it first. The guest may take a host atom's site while that atom stays beside it (within 3.3 Å for the lowest form, unless the path has a lower one, and about 4.7 Å on the way). It leaves out the energy to form the defect, and any trapping at others.", "method": "Plane-wave PAW DFT in our DFT code, on the host's r²SCAN lattice, with the supercell fixed and all atoms free. Forms were relaxed from many starts and joined by climbing-image elastic bands, in r²SCAN at 420 eV, in 96 sites with 2×2×2 k-points. In all it took 40 relaxations and 43 bands in r²SCAN. r²SCAN's barrier is from single points on the deciding structures, at 520 eV with 5×5×5 k-points. It has no spin polarisation. There is no zero-point, thermal, spin–orbit or added dispersion term.", "known_errors": "r²SCAN missed 13 measured barriers of H, C, N and O in elemental metals by 0.18 eV on average (at worst 0.60 too high). No compound was checked. The search can miss a lower form or path. A second one, with other random starts and twice the effort, moved 3 of 97 barriers by over 0.1 eV. VASP, on the same structures, came within 0.02 eV of 18 r²SCAN barriers of closed-shell defects in hosts with a gap, on average, and 0.11 at worst.", "doubts": ["Some of these results are doubtful; see the notes after them."], "migration_barrier_eV": {"r2SCAN": 1.12}, "r2SCAN_barrier_is_for_travel": "at least along [0 1 1], by a path that became the lowest only with the final single points", "directions": {"about": "These are r²SCAN's as relaxed, and those by extent count from form A. Directions and planes are in the conventional cell, and stand for their equivalents, which together may span more dimensions than one path does. All but the lowest had a lighter search, and so are upper bounds.", "r2SCAN_barriers_by_extent_of_travel_eV": {"in all three dimensions": 1.43}}, "path": {"about": "Structures and energies here are r²SCAN's as relaxed, before the final single points, and energies count from form A. A letter stands for all of a form's copies by symmetry, and a hop may be taken either way. Up to five of the lowest forms are listed, with those on the path. Other atoms than those named may lie well off their sites.", "forms": {"A": {"r2SCAN_energy_eV": 0.0, "is": "C 0.6 Å from a site of Co, with a displaced Co atom 3.2 Å from it. Nearest to the guest are 4 Si at 1.99 to 2.00 Å."}, "B": {"r2SCAN_energy_eV": 0.06, "is": "C 0.6 Å from a site of Co, with a displaced Co atom 3.2 Å from it. Nearest to the guest are 5 Si at 1.96 to 2.31 Å."}, "C": {"r2SCAN_energy_eV": 0.1, "is": "C 0.4 Å from a site of Co, with a displaced Co atom 2.1 Å from it. Nearest to the guest are 1 Co at 2.07 Å and 4 Si at 2.08 Å."}, "D": {"r2SCAN_energy_eV": 0.78, "is": "C between the sites. Nearest to the guest are 2 Si at 1.75 Å and 2 Co at 1.80 Å."}, "E": {"r2SCAN_energy_eV": 1.37, "is": "C between the sites. Nearest to the guest are 1 Si at 1.75 Å and 3 Co at 2.02 to 2.03 Å."}}, "hops": [{"hop": 1, "between": ["E", "D"], "largest_moves": "C by 1.2 Å", "r2SCAN_energies_along_it_eV": [1.37, 1.41, 1.45, 1.2, 0.89, 0.78], "is_the_highest": true}], "a_sequence_of_hops_that_repeats": [1, 1], "at_the_highest_saddle": "Nearest to the guest are 1 Si at 1.74 Å, 1 Co at 1.87 Å and 2 Si at 1.97 to 2.09 Å."}, "r2SCAN_as_relaxed_by_sites_in_the_supercell_eV": {"96": 1.43}, "structures": {"about": "The cells are the host's r²SCAN ones. The atoms are those within 4.5 Å of the guest, in Å from it, as r²SCAN relaxed them. The saddle needn't lie beside the lowest form.", "space_group": "Fm-3m (225)", "conventional_cell_ang": [[5.315, 0.0, 0.0], [0.0, 5.315, 0.0], [0.0, 0.0, 5.315]], "supercell_ang": [[0.0, -10.63, 0.0], [-10.63, 0.0, 0.0], [0.0, 0.0, -10.63]], "lowest_form": ["C 0.00 0.00 0.00", "Si -1.30 -0.76 -1.30", "Si -1.30 -0.76 1.31", "Si 1.31 -0.76 -1.30", "Si 1.30 -0.76 1.31", "Si -1.41 1.99 -1.41", "Si 1.42 2.00 -1.41", "Si -1.41 2.00 1.43", "Si 1.43 2.00 1.43", "Co 0.01 3.22 0.01", "Co 0.00 -2.04 -2.64", "Co -2.64 -2.04 0.01", "Co 2.65 -2.04 0.01", "Co 0.00 -2.04 2.65", "Co -2.59 0.59 -2.59", "Co 2.60 0.59 -2.59", "Co -2.59 0.60 2.60", "Co 2.60 0.59 2.60", "Si -1.33 -3.38 -1.32", "Si 1.34 -3.38 -1.32", "Si -1.33 -3.38 1.34", "Si 1.34 -3.38 1.34", "Co 0.00 3.28 -2.57", "Co -2.57 3.28 0.01", "Co 2.58 3.28 0.01", "Co 0.01 3.28 2.59", "Si -1.31 -0.72 -3.99", "Si -3.99 -0.72 -1.31", "Si 1.32 -0.72 -3.99", "Si -3.99 -0.72 1.32", "Si 4.00 -0.72 -1.31", "Si -1.31 -0.72 4.01", "Si 4.00 -0.72 1.32", "Si 1.32 -0.72 4.01"], "highest_saddle": ["C 0.00 0.00 0.00", "Si 0.00 -1.11 1.33", "Co 1.61 0.74 -0.60", "Si 0.12 -0.57 -1.89", "Si 0.09 1.96 0.72", "Co -1.18 -1.85 -0.43", "Co -1.22 0.60 2.13", "Si 0.14 2.09 -1.92", "Si -2.67 -0.68 0.87", "Si 2.82 -0.71 0.87", "Si -2.54 -0.63 -1.85", "Si -2.54 2.00 0.82", "Si 2.84 -0.67 -1.84", "Co -1.20 0.70 -3.18", "Co 1.58 -2.10 2.28", "Si 0.17 -3.43 0.85", "Si 2.84 2.00 0.81", "Co -1.20 3.33 -0.52", "Si 0.16 -0.67 3.63", "Si -2.54 2.00 -1.83", "Si 0.13 -3.28 -1.79", "Co -3.87 0.67 -0.50", "Co 1.45 -1.97 -3.11", "Si 0.13 1.95 3.47", "Si 2.86 2.06 -1.89", "Co 1.44 3.25 2.12", "Si -2.52 -3.31 0.85", "Si -2.55 -0.70 3.51", "Si 2.82 -3.37 0.85", "Si -2.49 -3.27 -1.78"]}, "notes_on_the_results": {"doubts": ["The final single points moved r²SCAN's barrier by -0.31 eV, so it depends on the k-points, or on which electronic state a run finds.", "In r²SCAN a form with the displaced host atom further from the guest, or the host further rearranged, lies up to 0.5 eV below the lowest compact form. It isn't the zero here, so the barrier may be too low by that much, or the defect may break up before it travels."]}, "warnings_in_any_run_including_those_set_aside": {"cutoff_below_recommended": "The cutoff of 420 eV is below the recommended 500 eV.", "neb_end_point": "The last end point is at least 0.045 eV higher than another geometry on the same side of the energy maximum, so the barrier from this end point is underestimated."}, "run_times": ["a stretch of the search, which is many r²SCAN relaxations and elastic bands, in our DFT code, 5 runs (97 atoms): 960 to 6,929 s each on 16 vCPUs (AMD EPYC).", "r²SCAN single point, at the higher cutoff and on the finer mesh, in our DFT code, 5 runs (97 atoms): 228 to 300 s each on 16 vCPUs (AMD EPYC)."]}